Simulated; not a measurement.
{"formula": "K3P6N11", "space_group": "P4_132", "property": "point defect", "of": {"defect": "K vacancy", "site": ["K", "4a", 0.375, 0.375, 0.375]}, "method": {"name": "HSE06 supercell at one k-point, with the atoms held where r²SCAN left them after a search in PBEsol, and corrected for its size", "program": "VASP 6.6.1, with our DFT code for the band gap and the permittivities, and pydefect 0.10.1 for the correction", "known_error": "This sort of defect wasn't checked systematically, but donors' levels deeper than 0.1 eV were 0.3 eV from measured ones on average, and anion vacancies' 0.5 eV; it binds localised holes less deeply than our study in r²SCAN, by up to 2 eV in the widest gaps."}, "notes": ["The remaining notes are on the crystal's structure and ground state.", "The gap in r²SCAN is typically 20 to 30% too narrow, by our tests."], "caution": "Some of these results are doubtful; see the notes after them.", "values": {"host_band_gap_eV": 5.39, "stable_charges": [0, -1], "further_charges_may_be_stable": true, "transition_levels": [{"charges": "0/-1", "above_valence_band_eV": null, "below_conduction_band_eV": null}]}, "structure": {"cell": {"a": 10.409}, "sites": [["K", "4a", 0.375, 0.375, 0.375], ["K", "8c", 0.7506, 0.7506, 0.7506], ["P", "24e", 0.0334, 0.8221, 0.5516], ["N", "8c", 0.2037, 0.2037, 0.2037], ["N", "12d", 0.125, 0.1976, 0.4476], ["N", "24e", 0.0139, 0.3556, 0.2791]], "relaxed_in": "r²SCAN", "starting_structure": "a calculated one from the Materials Project"}, "ground_state": {"method": "r²SCAN", "program": "our DFT code", "energy_above_hull_meV_per_atom": 0, "magnetic_order": "none"}, "notes_on_the_results": {"notes": ["Charges from +1 to −1 were calculated, in a supercell of 80 atoms whose images lie 10.4 Å apart. There, at one mean-value k-point, away from Γ, VASP relaxed six defect structures with PBEsol, and then, with r²SCAN, the best at each charge that the defect held. A relaxation stops, often at its first step in the second functional, once it is predicted to gain under 4 meV more in the first or 8 meV in the second, and that gain is counted. One that runs out of steps may have up to 50 meV left. The size correction (after Kumagai and Oba) uses a static permittivity of 8.5. Of two sites it is on the one that is lowest at a charge of −1, by 0.55 eV in PBEsol. Its other charges were started only there, and on another site its levels may differ.", "VASP then ran HSE06 on two of the defect's structures and on the perfect cell, with the atoms held. Those are the states that were stable in r²SCAN or might become so, and the hybrid hasn't tested any other charge. The valence-band top is the perfect cell's highest level, moved by r²SCAN's step from its k-point to the true top, and the gap of 5.4 eV is HSE06's by our DFT code.", "As the Fermi level rises through the gap, the defect's charge goes from 0 to −1. (0/−1) isn't settled: at a charge of 0, the study in r²SCAN, with self-interaction taken out, traps its hole, and the hybrid binds it less than that study does, and by under 0.6 eV if at all, on a structure from that study. It isn't known whether the defect can turn positive.", "Counting from the valence-band top, the study from r²SCAN's energies, in the same gap, has (0/−1) at 0.83 eV. That study's energy at a charge of 0 isn't plain r²SCAN's, whose self-interaction tends to spread a carrier. The trapped hole's energy is taken from its orbital, as calculated in the same structure without that carrier.", "At a charge of −1, its 8 nearest N (at first 3.09 to 3.28 Å away) move about 0.05 Å outwards, and its 6 nearest P (at first 3.64 Å away) move by under 0.05 Å on average.", "With self-interaction taken out, the study in r²SCAN traps a hole 0.83 eV from the valence-band top, at a charge of 0. Methods can differ by half an eV or more on such a carrier, even on one structure.", "These further numbers aren't settled. A state at a charge of 0 isn't counted, since a carrier is bound less than in r²SCAN with its self-interaction taken out. If it is counted, then by HSE06's own states, at 0 and −1, (0/−1) lies 0.34 eV above the valence-band top.", "No starting structure put a second hole into the first one's distortion, so a state with two may lie lower than any here, which would deepen its level or add one.", "HSE06 often makes so wide a gap too narrow, by a few tenths of an eV or, in the widest, by over 2 eV, so levels may lie further from one edge or both than is given, and one just inside the true gap may be missed."]}, "run_times": {"this_property": ["Our DFT code, r²SCAN single point (80 atoms, 3×3×3 k-mesh): 14 s on 16 vCPUs (Intel Xeon).", "Our DFT code, HSE06 single point (80 atoms, 4 k-points): 1.7 min on 32 vCPUs (Intel Xeon).", "Our DFT code, r²SCAN single point with band energies (80 atoms, 3×3×3 k-mesh, bands at 4 k-points): 13 s on 16 vCPUs (AMD EPYC).", "Our DFT code, r²SCAN DFPT Γ-point phonons, permittivity and Born charges with their ground state (80 atoms, 3×3×3 k-mesh, further k-points of its own for the field's response): 4.7 min on 16 vCPUs (AMD EPYC).", "pydefect, finite-size charge corrections, 12 runs: 2 to 4 s each on 4 vCPUs, summing to 27 s.", "Its runs, timed or not, include those on the perfect crystal, and the semilocal search for the defect's structures."]}}